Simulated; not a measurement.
{"material": "amorphous SiO₂/largely crystalline HfO₂ with an oxide layer of 75% V and 25% Sn", "family": "dipole layers between amorphous silica and largely crystalline hafnia", "design": {"dopant": "Sn", "codopant": "V", "share": 75}, "added_cations_1e14_per_cm2": {"Sn": 1.81, "V": 5.44}, "method": "Learned potentials made this structure. NEP89 quenched the two films, and PET-MAD relaxed them, and then, with every mass set to 25 u, melted the middle of the stack at 5000 K, held it at 3200 K for 4.5 ps, cooled it to 1400 K in 9 ps and then to 100 K, and relaxed it. r²SCAN at 500 eV (PAW, Γ point, dipole correction) then relaxed it for up to 12 steps, towards 0.12 eV/Å. Atoms tagged 0 stayed where the potentials put them, and those tagged 2 moved as one body. The undoped stacks' and crystalline oxides' values were calculated beforehand in the DFT code, with the same PAW files. A threshold shift is the vacuum step of a blank, which is the same stack with a layer of HfO₂, less this stack's.", "check_against_measurements": "This method missed its check: for six elements, differences between mean shifts were 0.32 V off, where 0.25 was allowed and predicting no change gives 0.44. That supports a large change's direction, and not its size. The other quantities are unchecked. No measured shift was compared for Sn. No measured shift was compared for V.", "limits": "There is no silicon channel, gate metal or fixed charge, and the layer was put at the interface by hand. The potentials have no explicit long-range electrostatics. PET-MAD's energies favour large dipoles more than r²SCAN's do, so it probably exaggerates differences between layers. The slab's free faces can set its gap. The melt's height is fixed by an assumed volume for each oxide, which the added thickness mostly repeats.", "note": "This is one small glass. Its step scatters from glass to glass by 0.6 to 1.2 V, depending on the layer, so only the mean of many is a prediction. A state's shares are as the DFT code divides it among the atoms, and another division would give other shares.", "zero_of_the_shifts": "The blank only adds HfO₂ to HfO₂, which should shift nothing, yet its vacuum step lies 0.26 ± 0.05 V from that of the stack with no layer, for an unknown cause. So the zero of these shifts is unsure by about that much, and those from the blank were mostly more negative than the measured ones. This layer's mean shift is negative from the blank and positive from the stack with no layer, so the calculation doesn't show which way it moves a threshold.", "threshold_shift_of_all_cells_V": {"mean": -0.144, "standard_error": 0.078, "cells": 119, "mean_from_the_stack_with_no_layer": 0.134}, "r2SCAN": {"vacuum_step_hafnia_less_silica_eV": -1.042, "slab_gap_eV": 1.59, "highest_filled_state_shares": {"Si": 0.0, "O": 0.95, "Hf": 0.05, "V": 0.0, "Sn": 0.0}, "lowest_empty_state_shares": {"Si": 0.0, "O": 0.23, "Hf": 0.03, "V": 0.74, "Sn": 0.0}, "threshold_shift_V": -0.584, "largest_force_left_eV_per_angstrom": 0.079, "dopants": {"Sn": {"effective_coordination_number": 4.08, "oxygen_bond_angstrom": 1.956, "share_of_its_oxygens_on_Si": 0.88, "share_of_its_oxygens_on_Hf": 0.12}, "V": {"effective_coordination_number": 4.05, "oxygen_bond_angstrom": 1.722, "share_of_its_oxygens_on_Si": 0.21, "share_of_its_oxygens_on_Hf": 0.67}}, "Si_O_Si_bridges": 39, "oxygens_on_one_Si": 18, "O_O_bonds": 0}, "structure_from_the_learned_potentials": {"cell_angstrom": [10.5, 10.5, 30.0], "elements": "Si Si O O Si O O Si O Si Si Si O O O O Si Si O O O O Si O O O O O Si O Si O O O O O Si O Si O Si O O O O O O O O O Si O Si Si Si Si O Si O O O O O Si Si O O O O O O Si O O O O O O Hf O O O O O Hf O O Hf O Hf O O Hf O O O Hf Hf O Hf Hf O O Hf O O O O Hf Hf O Hf Hf Hf O O O O Hf O O O O O O O Hf O Hf Hf O O Hf O O O O Hf Hf Hf O Hf O O O O V Sn O O O O O O O O O O O O V O V V O V V O Sn O O", "tags": "100111101110010111010010101001011010100111000111111010001110000100111010112212212112222221111121121222211212222121211112221111112122212121211122111111111111111111111111111", "positions_angstrom": [[9.469, 5.687, 14.531], [10.06, 7.42, 6.394], [2.42, 7.739, 7.532], [3.786, 7.928, 9.772], [8.693, 1.524, 11.919], [0.613, 3.441, 9.527], [5.862, 6.062, 9.749], [6.4, 3.985, 6.94], [5.489, 10.19, 10.474], [0.52, 3.555, 11.14], [9.359, 0.377, 16.838], [7.18, 6.887, 6.088], [9.618, 8.591, 7.446], [1.716, 8.678, 15.659], [2.889, 2.609, 8.457], [0.516, 9.235, 9.678], [4.176, 5.549, 13.016], [7.079, 4.907, 9.651], [6.654, 5.325, 5.998], [0.252, 5.127, 11.452], [2.307, 5.9, 5.737], [6.117, 7.909, 5.357], [5.115, 3.478, 11.224], [0.992, 3.598, 6.931], [4.092, 4.098, 10.123], [8.722, 7.001, 5.528], [2.905, 4.884, 13.806], [6.251, 1.048, 8.504], [8.091, 9.01, 7.811], [4.664, 1.982, 11.608], [3.432, 8.661, 8.383], [1.787, 0.448, 10.822], [8.646, 5.002, 15.728], [0.709, 1.144, 8.378], [6.564, 3.638, 10.535], [4.889, 4.062, 7.51], [9.368, 5.968, 11.583], [2.571, 5.163, 8.211], [4.986, 8.916, 5.982], [0.872, 9.012, 13.429], [1.454, 0.004, 9.274], [5.226, 1.658, 14.506], [0.806, 8.001, 5.49], [0.138, 6.085, 7.155], [6.625, 2.439, 6.359], [4.96, 8.944, 15.059], [7.7, 1.229, 10.682], [8.78, 5.615, 13.077], [9.702, 2.723, 11.598], [8.376, 5.514, 10.376], [4.808, 6.986, 10.611], [2.778, 10.134, 8.375], [0.252, 8.647, 14.957], [1.266, 2.675, 8.266], [3.678, 4.028, 8.577], [6.469, 0.862, 6.88], [3.763, 6.239, 11.622], [5.286, 9.482, 11.906], [7.791, 1.987, 13.221], [7.447, 4.266, 8.14], [7.717, 10.283, 6.824], [4.834, 8.659, 7.588], [3.55, 8.438, 5.296], [6.825, 0.251, 9.775], [1.484, 5.181, 6.985], [7.299, 7.582, 7.574], [1.837, 3.059, 11.924], [7.798, 9.518, 9.314], [7.886, 6.191, 18.771], [5.354, 0.035, 5.955], [5.665, 7.935, 11.62], [2.321, 7.546, 5.918], [5.823, 9.6, 18.975], [7.139, 0.128, 15.41], [3.716, 4.256, 24.653], [6.161, 7.75, 24.701], [5.119, 1.0, 20.456], [6.481, 5.998, 22.889], [7.598, 0.751, 23.169], [9.064, 1.92, 16.312], [3.76, 5.995, 22.693], [10.476, 4.438, 17.989], [2.549, 7.732, 21.082], [9.015, 9.498, 22.692], [7.598, 4.25, 23.175], [8.969, 7.751, 24.65], [3.715, 0.751, 24.644], [2.349, 7.748, 23.171], [6.156, 0.746, 24.694], [5.744, 9.981, 16.704], [4.214, 3.932, 17.129], [0.2, 0.58, 17.744], [1.227, 8.021, 19.637], [0.519, 7.262, 17.731], [8.962, 0.753, 24.645], [5.113, 6.106, 18.678], [6.793, 0.937, 19.188], [10.263, 5.998, 24.278], [7.643, 7.631, 20.915], [2.35, 4.25, 23.175], [5.014, 9.496, 24.272], [6.48, 2.501, 22.887], [1.235, 9.499, 22.891], [3.634, 1.998, 16.987], [2.685, 9.545, 19.113], [6.16, 4.246, 24.704], [2.794, 2.028, 18.76], [9.008, 2.504, 22.693], [5.012, 5.997, 24.28], [2.346, 0.75, 23.173], [3.759, 2.506, 22.694], [8.8, 6.052, 20.515], [7.601, 7.748, 23.174], [1.207, 0.605, 19.439], [1.23, 5.998, 22.884], [2.578, 0.759, 21.076], [6.841, 3.829, 17.671], [0.129, 6.449, 20.166], [8.775, 3.652, 17.164], [8.967, 4.256, 24.65], [3.762, 9.496, 22.688], [1.229, 2.499, 22.883], [0.258, 4.588, 14.46], [0.177, 9.561, 20.064], [7.884, 1.014, 20.978], [8.335, 2.438, 19.024], [3.048, 9.686, 14.59], [8.033, 10.461, 17.794], [10.262, 9.498, 24.28], [3.867, 5.826, 20.518], [0.911, 7.746, 24.7], [0.905, 0.75, 24.702], [5.011, 2.499, 24.279], [2.445, 6.009, 18.97], [0.91, 4.246, 24.701], [1.966, 5.533, 16.327], [3.718, 7.749, 24.643], [4.096, 9.606, 20.546], [10.26, 2.499, 24.277], [6.478, 7.591, 19.133], [9.456, 0.152, 12.257], [3.743, 2.611, 20.605], [6.485, 9.497, 22.881], [9.008, 6.001, 22.692], [4.96, 7.711, 20.533], [5.152, 4.338, 12.607], [1.132, 5.739, 17.892], [2.881, 1.383, 12.169], [2.564, 4.246, 21.077], [9.601, 7.542, 11.504], [2.182, 2.897, 15.75], [3.712, 0.093, 16.356], [2.375, 0.913, 13.984], [4.972, 4.124, 20.317], [6.255, 8.044, 17.013], [0.03, 2.103, 20.402], [10.076, 7.161, 14.879], [3.816, 9.793, 12.534], [9.759, 9.742, 15.682], [5.532, 1.4, 17.639], [8.923, 2.441, 20.69], [5.924, 5.686, 16.054], [5.554, 4.889, 17.466], [5.895, 7.35, 15.225], [8.278, 4.117, 21.003], [1.848, 4.388, 15.052], [6.606, 0.942, 14.011], [6.403, 10.119, 12.894], [0.067, 9.213, 11.603], [7.26, 7.542, 14.486], [4.735, 6.636, 14.039]]}, "structure_after_r2SCAN": {"cell_angstrom": [10.5, 10.5, 30.0], "elements": "Si Si O O Si O O Si O Si Si Si O O O O Si Si O O O O Si O O O O O Si O Si O O O O O Si O Si O Si O O O O O O O O O Si O Si Si Si Si O Si O O O O O Si Si O O O O O O Si O O O O O O Hf O O O O O Hf O O Hf O Hf O O Hf O O O Hf Hf O Hf Hf O O Hf O O O O Hf Hf O Hf Hf Hf O O O O Hf O O O O O O O Hf O Hf Hf O O Hf O O O O Hf Hf Hf O Hf O O O O V Sn O O O O O O O O O O O O V O V V O V V O Sn O O", "tags": "100111101110010111010010101001011010100111000111111010001110000100111010112212212112222221111121121222211212222121211112221111112122212121211122111111111111111111111111111", "positions_angstrom": [[9.688, 5.651, 14.492], [10.06, 7.42, 6.394], [2.42, 7.739, 7.532], [3.817, 7.935, 9.772], [8.721, 1.585, 11.906], [0.622, 3.449, 9.521], [5.884, 6.054, 9.764], [6.4, 3.985, 6.94], [5.508, 10.259, 10.501], [0.521, 3.611, 11.125], [9.691, 0.366, 16.771], [7.18, 6.887, 6.088], [9.618, 8.591, 7.446], [1.901, 8.629, 15.501], [2.889, 2.609, 8.457], [0.523, 9.264, 9.68], [4.359, 5.555, 13.017], [7.082, 4.882, 9.648], [6.654, 5.325, 5.998], [0.296, 5.2, 11.378], [2.307, 5.9, 5.737], [6.117, 7.909, 5.357], [5.14, 3.49, 11.201], [0.992, 3.598, 6.931], [4.076, 4.103, 10.132], [8.722, 7.001, 5.528], [3.169, 4.717, 13.751], [6.251, 1.048, 8.504], [8.091, 9.01, 7.811], [4.65, 2.046, 11.712], [3.432, 8.661, 8.383], [1.841, 0.484, 10.803], [8.924, 4.952, 15.708], [0.709, 1.144, 8.378], [6.548, 3.558, 10.426], [4.889, 4.062, 7.51], [9.38, 5.978, 11.561], [2.571, 5.163, 8.211], [4.986, 8.916, 5.982], [0.884, 8.973, 13.302], [1.472, 0.025, 9.28], [5.308, 1.813, 14.705], [0.806, 8.001, 5.49], [0.138, 6.085, 7.155], [6.625, 2.439, 6.359], [5.162, 8.9, 15.075], [7.743, 1.238, 10.674], [8.908, 5.596, 13.082], [9.676, 2.821, 11.578], [8.37, 5.453, 10.406], [4.864, 7.023, 10.618], [2.778, 10.134, 8.375], [0.41, 8.619, 14.85], [1.266, 2.675, 8.266], [3.678, 4.028, 8.577], [6.469, 0.862, 6.88], [3.853, 6.292, 11.674], [5.33, 9.52, 11.92], [7.813, 2.053, 13.209], [7.447, 4.266, 8.14], [7.717, 10.283, 6.824], [4.834, 8.659, 7.588], [3.55, 8.438, 5.296], [6.848, 0.272, 9.775], [1.484, 5.181, 6.985], [7.299, 7.582, 7.574], [1.801, 3.082, 11.944], [7.802, 9.523, 9.315], [8.285, 6.072, 18.669], [5.354, 0.035, 5.955], [5.752, 7.99, 11.592], [2.321, 7.546, 5.918], [6.199, 9.542, 18.892], [7.268, 0.212, 15.372], [4.171, 4.177, 24.537], [6.616, 7.671, 24.585], [5.54, 0.934, 20.38], [6.936, 5.919, 22.772], [8.053, 0.671, 23.052], [9.394, 1.906, 16.248], [4.215, 5.916, 22.576], [10.853, 4.429, 17.898], [2.995, 7.666, 20.958], [9.47, 9.419, 22.576], [8.053, 4.17, 23.058], [9.424, 7.672, 24.533], [4.17, 0.672, 24.528], [2.804, 7.668, 23.054], [6.611, 0.667, 24.577], [5.963, 9.923, 16.713], [4.541, 3.979, 16.952], [0.568, 0.529, 17.627], [1.649, 8.004, 19.545], [0.884, 7.273, 17.659], [9.417, 0.673, 24.529], [5.524, 6.057, 18.551], [7.181, 0.932, 19.087], [10.718, 5.919, 24.162], [8.085, 7.553, 20.792], [2.804, 4.17, 23.059], [5.469, 9.417, 24.156], [6.935, 2.421, 22.77], [1.69, 9.42, 22.774], [4.015, 2.029, 16.794], [3.117, 9.475, 18.977], [6.615, 4.166, 24.588], [3.216, 2.006, 18.621], [9.463, 2.424, 22.576], [5.466, 5.918, 24.164], [2.801, 0.671, 23.057], [4.214, 2.427, 22.578], [9.235, 5.976, 20.406], [8.056, 7.669, 23.058], [1.65, 0.575, 19.28], [1.685, 5.919, 22.767], [3.001, 0.69, 20.944], [7.147, 3.727, 17.54], [0.552, 6.406, 20.034], [9.116, 3.621, 17.139], [9.422, 4.177, 24.534], [4.217, 9.417, 22.572], [1.684, 2.42, 22.767], [0.498, 4.6, 14.361], [0.632, 9.555, 19.977], [8.321, 0.942, 20.864], [8.707, 2.409, 18.939], [3.267, 9.702, 14.615], [8.381, 10.428, 17.719], [10.716, 9.419, 24.163], [4.285, 5.752, 20.394], [1.366, 7.667, 24.584], [1.36, 0.671, 24.586], [5.466, 2.42, 24.163], [2.851, 5.964, 18.832], [1.364, 4.167, 24.584], [2.26, 5.577, 16.192], [4.173, 7.67, 24.526], [4.519, 9.533, 20.434], [10.715, 2.42, 24.161], [6.912, 7.526, 19.034], [9.522, 0.239, 12.256], [4.156, 2.54, 20.476], [6.94, 9.418, 22.764], [9.463, 5.921, 22.576], [5.405, 7.63, 20.424], [5.382, 4.424, 12.511], [1.489, 5.743, 17.808], [2.848, 1.427, 12.188], [2.993, 4.18, 20.955], [9.488, 7.566, 11.434], [2.362, 2.901, 15.767], [3.945, 0.067, 16.354], [2.503, 0.915, 14.021], [5.386, 4.052, 20.164], [6.616, 8.008, 16.905], [0.456, 2.057, 20.257], [10.238, 7.135, 14.852], [3.859, 9.741, 12.553], [9.97, 9.727, 15.602], [5.846, 1.356, 17.582], [9.358, 2.37, 20.608], [6.35, 5.665, 15.917], [5.926, 4.86, 17.314], [6.16, 7.346, 15.153], [8.715, 4.044, 20.906], [2.069, 4.362, 15.004], [6.642, 1.058, 14.059], [6.371, 10.248, 12.939], [-0.008, 9.208, 11.57], [7.443, 7.611, 14.296], [4.895, 6.6, 14.085]]}, "run_times": ["melt and quench of 2 cells with the learned potential PET-MAD, 64 runs (171 atoms): 2,137 to 6,844 s each on 4 vCPUs (AMD EPYC, Intel Xeon).", "r²SCAN relaxation, 128 runs (171 atoms): 112 to 1,856 s each on 16 vCPUs (AMD EPYC, Intel Xeon).", "HSE06 single point, 4 runs (171 atoms): 634 to 1,281 s each on 16 vCPUs (AMD EPYC, Intel Xeon)."]}